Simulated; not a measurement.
{"formula": "BaCa2Au", "space_group": "Cmcm", "property": "electric field gradients and quadrupole couplings", "method": {"name": "r²SCAN", "program": "dft", "known_error": "These runs use the DFT code's usual PAW data, as the ground state did."}, "notes": ["The gradients are for atoms at rest. Vzz is the tensor's principal value of largest size. A coupling is the size of eQVzz/h, for the isotope's tabulated quadrupole moment Q (Stone, IAEA, INDC(NDS)-0833, 2021).", "Spin–orbit coupling is left out, which can move the gradients at and beside Au. In our tests it moved some heavy elements' by next to nothing, and Bi's in Bi₂Se₃ by over half.", "The gradients are those of the magnetic state, whose order, uneven filling of the orbitals or slight distortion can give a site a gradient or an asymmetry that the structure's symmetry forbids. Where it makes a site's atoms differ, the largest is given. An NQR line leaves out the hyperfine field of that order, which would split it."], "caution": "Some of these results are doubtful; see the notes after them.", "structure": {"cell": {"a": 4.324, "b": 14.339, "c": 9.755}, "sites": [["Ba", "4c", 0, 0.067, 0.25], ["Ca", "8f", 0, 0.341, 0.0681], ["Au", "4c", 0, 0.7484, 0.25]], "relaxed_in": "r²SCAN", "starting_structure": "a calculated one from the Alexandria database"}, "values": {"sites": {"Ba": {"Vzz_1e21_V_per_m2": -8.65, "asymmetry": 0.27, "isotope": "137Ba", "quadrupole_coupling_size_MHz": 49.3, "highest_NQR_line_MHz": 25.0}, "Ca": {"Vzz_1e21_V_per_m2": -0.43, "asymmetry": 0.65, "isotope": "43Ca", "quadrupole_coupling_size_MHz": 0.425, "highest_NQR_line_MHz": 0.087}, "Au": {"Vzz_1e21_V_per_m2": 12.9, "asymmetry": 0.6, "Vzz_axis": "along a", "isotope": "197Au", "quadrupole_coupling_size_MHz": 170, "highest_NQR_line_MHz": 90.0}}}, "ground_state": {"method": "r²SCAN", "program": "dft", "energy_above_hull_meV_per_atom": null, "magnetic_order": "ferromagnetic", "kind_of_order_is_decided_in_this_method": false}, "notes_on_the_results": {"notes": ["The gradient at Au is less sure than the known error says. Those of linear gold(I) were 11 to 38% too small, and those of square-planar gold(III) up to 1.9 mm/s off, most of all where the measured one is near zero.", "At Ba and Ca, a coarser mesh of k-points may change the gradient by up to a quarter, or by 0.04 × 10²¹ V/m² where it is small.", "The remaining notes are on the crystal's structure and ground state.", "The magnetic order is undecided, since no order with opposed spins was tried. DFT often gives a metal weak moments that the real one lacks, so this one's may not be real.", "We don't give the energy above the hull, which is in doubt."]}, "run_times": {"this_property": ["r²SCAN single point with electric field gradients (8 atoms, 1,500 k-points, spin-polarised): 6.3 min on 16 vCPUs (Intel Xeon).", "r²SCAN single point with electric field gradients on a coarser k-mesh as a check (8 atoms, 600 k-points, spin-polarised): 12 min on 4 vCPUs (Intel Xeon).", "Together these used 2.5 vCPU-hours."]}}